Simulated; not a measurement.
{"formula": "TiGeTe6", "space_group": "C2/m", "property": "Seebeck coefficient against doping and temperature", "of": {"carriers": "electrons"}, "method": {"name": "Boltzmann equation at a constant relaxation time, on r²SCAN's bands with spin–orbit coupling and without rVV10", "program": "The DFT code and BoltzTraP2 26.3.1", "known_error": "In our tests on 18 doped crystals with gaps under 1 eV in r²SCAN, it missed 76 measured coefficients by 24 μV/K in the median, and nine in ten by under 100. Our checks add no k-points between the lines that a note describes, so a value can occasionally be off by several times what they show, above all where many bands cross near an edge, as in a supercell."}, "notes": ["The undoped values hang on the gap, and the coefficient above all on the assumption that electrons and holes have the same relaxation time. At 300 K they hold only for a perfect crystal, since a real one's defects can outnumber so few carriers.", "Each mass is that of one parabolic band with as many electrons and the same conductivity or Seebeck coefficient. Those are of the electrons alone, and count the undoped crystal's own among them.", "The values without an axis are for grains of all orientations side by side. In so low a symmetry the axes are the conductivity's principal ones, which are found anew at each doping and temperature.", "While one sign of carrier conducts, the coefficient depends on how the relaxation time changes with energy, and not on its length. The second set of values has scattering in proportion to the density of states, which in doped crystals missed measurements by more, nearly always falling short, and sometimes had the wrong sign.", "The highest power factor is sought among the dopings of 10¹⁷ to 10²¹ per cm³ that give the coefficient the carriers' own sign, and leave the Fermi level within 0.5 eV of the gap.", "Doping only moves the Fermi level in the static crystal's bands, which is crude at 10²¹ per cm³. Phonon drag and polarons are left out, and whether the crystal can be so doped or so heated isn't calculated."], "caution": "Some of these results are doubtful; see the notes after them.", "values": {"net_doping_per_cm3": [1e+18, 1e+19, 1e+20, 1e+21], "seebeck_coefficient_microvolt_per_K": {"300 K": [-463, -275, -134, -31], "600 K": [-92, -309, -216, -59], "900 K": [-19, -68, -222, -87]}, "seebeck_coefficient_with_scattering_by_density_of_states_microvolt_per_K": {"300 K": [-377, -187, -31, 16], "600 K": [-144, -242, -112, 8], "900 K": [-29, -62, -140, -14]}, "seebeck_coefficient_by_axis_microvolt_per_K": {"best conducting": {"300 K": [-467, -278, -137, -27], "600 K": [-134, -323, -217, -56], "900 K": [-35, -85, -225, -85]}, "second": {"300 K": [-459, -272, -130, -32], "600 K": [-26, -282, -213, null], "900 K": [null, null, -211, null]}, "third": {"300 K": [-460, -272, -140, -46], "600 K": [-276, -363, -232, -75], "900 K": [-151, -191, -256, -101]}}, "conductivity_over_relaxation_time_1e18_per_ohm_m_s": {"300 K": [0.1, 0.98, 8.2, 42], "600 K": [0.46, 0.81, 5.9, 33], "900 K": [2.1, 2.2, 4.6, 26]}, "conductivity_over_relaxation_time_by_axis_1e18_per_ohm_m_s": {"best conducting": {"300 K": [0.15, 1.5, 13, 64], "600 K": [0.66, 1.2, 9.2, 50], "900 K": [3.1, 3.2, 7.0, 39]}, "second": {"300 K": [0.13, 1.2, 10, 50], "600 K": [0.65, 1.0, 7.2, 39], "900 K": [2.9, 2.9, 5.6, null]}, "third": {"300 K": [0.023, 0.22, 1.8, 11], "600 K": [0.084, 0.18, 1.4, 9.2], "900 K": [0.4, 0.43, 1.1, 7.2]}}, "undoped_seebeck_coefficient_microvolt_per_K": {"300 K": -95, "600 K": -41, "900 K": -13}, "undoped_seebeck_coefficient_with_scattering_by_density_of_states_microvolt_per_K": {"300 K": -354, "600 K": -110, "900 K": -25}, "undoped_seebeck_coefficient_by_axis_microvolt_per_K": {"best conducting": {"300 K": 42, "600 K": 26, "900 K": -30}, "second": {"300 K": -209, "600 K": -84, "900 K": null}, "third": {"300 K": -423, "600 K": -242, "900 K": -146}}, "undoped_conductivity_over_relaxation_time_1e18_per_ohm_m_s": {"300 K": 0.0065, "600 K": 0.46, "900 K": 2.1}, "undoped_conductivity_over_relaxation_time_by_axis_1e18_per_ohm_m_s": {"best conducting": {"300 K": 0.0098, "600 K": 0.65, "900 K": 3.1}, "second": {"300 K": 0.0087, "600 K": 0.64, "900 K": 2.9}, "third": {"300 K": 0.0011, "600 K": 0.078, "900 K": 0.39}}, "undoped_carriers_of_each_sign_per_cm3": {"300 K": 3.8e+16, "600 K": 3.7e+18, "900 K": 2.5e+19}, "fermi_level_above_the_conduction_band_bottom_eV": {"300 K": [-0.07, 0.0, 0.08, 0.23], "600 K": [-0.14, -0.09, 0.03, 0.21], "900 K": [-0.16, -0.14, -0.04, 0.18]}, "conductivity_mass_in_electron_masses": {"300 K": [0.28, 0.29, 0.34, 0.68], "600 K": [0.42, 0.43, 0.48, 0.85], "900 K": [0.65, 0.65, 0.69, 1.1]}, "seebeck_mass_in_electron_masses": {"300 K": [0.8, 0.83, 1.1, 1.0], "600 K": [1.1, 1.1, 1.2, 0.99], "900 K": [1.2, 1.2, 1.2, 1.0]}, "highest_power_factor_over_relaxation_time_1e10_W_per_m_K2_s": {"300 K": 16, "600 K": 31, "900 K": 33}, "doping_at_that_power_factor_per_cm3": {"300 K": 2e+20, "600 K": 2e+20, "900 K": 3e+20}, "seebeck_coefficient_at_that_power_factor_microvolt_per_K": {"300 K": -106, "600 K": -166, "900 K": -170}, "gap_of_these_bands_eV": 0.33}, "structure": {"cell": {"a": 14.289, "b": 3.916, "c": 17.631, "beta": 104.96}, "sites": [["Ti", "4i", 0.2357, 0, 0.2598], ["Ge", "4i", 0.2203, 0, 0.4066], ["Te", "4i", 0.0893, 0, 0.1163], ["Te", "4i", 0.1281, 0, 0.6545], ["Te", "4i", 0.1831, 0, 0.8202], ["Te", "4i", 0.3456, 0, 0.9812], ["Te", "4i", 0.3746, 0, 0.5361], ["Te", "4i", 0.4149, 0, 0.7459]], "relaxed_in": "r²SCAN+rVV10", "starting_structure": "a calculated one from the Materials Project"}, "ground_state": {"method": "r²SCAN+rVV10", "program": "dft", "energy_above_hull_meV_per_atom": 0, "magnetic_order": "none"}, "notes_on_the_results": {"notes": ["The undoped crystal's own electrons and holes change the coefficient by 10 μV/K or more up to 10¹⁹ per cm³ at 600 K and up to 10²⁰ at 900 K, and the second set's often at heavier doping and lower temperature too. Those values hang on the gap, and on giving electrons and holes the same relaxation time. r²SCAN usually makes a gap too narrow. HSE06 gives these bands a gap of 0.48 eV.", "The bands have a gap of 0.33 eV, against a gap of 0.39 eV without spin–orbit coupling.", "The sums count the calculated bands' states within 1.2 eV of the band edges, with BoltzTraP2's limit on the Fermi function's argument (fd._FD_XMAX) set to 60. For the second set, our script finds the mean squared velocity at each energy in bins of 0.005 meV, on up to eight randomly shifted k-meshes.", "BoltzTraP2 interpolated the bands from 1,969 k-points that symmetry leaves distinct, and misses further points near the edges by about 1 meV. The crystal's lattice planes lie up to 17.0 Å apart, so each k-point near a band edge was put on a line of 16 across the zone, at right angles to those planes. As a check, the sums were repeated with lines of half as many, and with a Fourier series that is smoother from one line to the next, each time with other random shifts. That changes the given tables of Seebeck coefficients and conductivities by 5% or less, with a coefficient's size taken as at least 86 μV/K and at most 500. Any that it changes by over 5%, or doesn't give, is null, as is an axis's coefficient wherever its conductivity is. So is any mass or power factor that rests on one, or itself changes by over 10%, or whose best doping isn't settled.", "The remaining notes are on the crystal's structure and ground state.", "In r²SCAN+rVV10, a gap as narrow as this crystal's is often half the real one, or less."]}, "run_times": {"this_property": ["r²SCAN single point (16 atoms, 24 k-points): 12 s on 4 vCPUs (AMD EPYC).", "r²SCAN single point (16 atoms, 90 k-points): 7 s on 16 vCPUs (AMD EPYC).", "r²SCAN single point with band energies, 4 runs (16 atoms, 60 k-points): from 11 s (bands at 11 k-points) to 37 s (bands at 88 k-points) on 16 vCPUs (AMD EPYC), summing to 91 s.", "r²SCAN+SOC single point with band energies, 5 runs (16 atoms, 48 k-points): from 41 s (bands at 32 k-points) to 2.9 min (bands at 143 k-points) on 16 vCPUs (AMD EPYC), summing to 10 min.", "r²SCAN+SOC single point with band energies, 10 runs (16 atoms, 48 k-points): from 2.5 min to 13 min (both of those: bands at 150 k-points) on 16 vCPUs (Intel Xeon), summing to 58 min.", "BoltzTraP2, band interpolation and Boltzmann transport, 3 runs (16 atoms, 17 bands): from 48 s (1,149 irreducible k-points) to 77 s (1,969 irreducible k-points) on 4 vCPUs (AMD EPYC), summing to 3.0 min.", "Together these used 19 vCPU-hours."]}}